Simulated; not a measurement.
{"formula": "Na2YNpSe4", "space_group": "P2/m", "property": "refractive index and optical absorption", "method": {"name": "r²SCAN+rVV10 by independent particles, moved to HSE06's gap, without excitons, local fields, phonons or spin–orbit coupling", "program": "dft", "known_error": "We have no test on magnets, and in our tests on 54 other crystals with direct gaps over 1.2 eV, it missed the refractive index measured below the gap by 3% on average."}, "notes": ["Spin–orbit coupling, which is left out, splits a partly filled f shell, and may change the gap and this spectrum markedly.", "The onsets share the error of HSE06's gap. We have no test on such magnets, and in our tests on four magnetic dioxides of actinides HSE06 missed the measured gap by 0.3 eV on average.", "The remaining notes are on the crystal's structure and ground state.", "A partly filled 5f shell has several states in r²SCAN, and a calculation can end in one that is up to 0.1 eV per atom above the lowest, with another gap and another ranking of the magnetic orders.", "The ground state's moments on neptunium are the spins alone, without the orbital moments that spin–orbit coupling brings. The real moments on neptunium, and their order, may be quite different, or they may vanish.", "r²SCAN puts the filled 5f levels of neptunium too high and the empty ones too low, so the real gap may be much wider than r²SCAN's.", "With spin–orbit coupling a gap in r²SCAN+rVV10 is usually too narrow, so it needn't be nearer the real one than the gap without.", "r²SCAN+rVV10 can choose the wrong magnetic order, or give one to a crystal that really has none."], "caution": "Some of these results are doubtful; see the notes after them.", "structure": {"cell": {"a": 7.244, "b": 4.177, "c": 7.26, "beta": 109.43}, "sites": [["Na", "1a", 0, 0, 0], ["Na", "1e", 0.5, 0.5, 0], ["Y", "1f", 0, 0.5, 0.5], ["Np", "1g", 0.5, 0, 0.5], ["Se", "2m", 0.2391, 0, 0.7345], ["Se", "2n", 0.248, 0.5, 0.2632]], "relaxed_in": "r²SCAN+rVV10", "starting_structure": "a calculated one from the Alexandria database"}, "values": {"refractive_index_at_long_wavelengths": 2.45, "electronic_permittivity": 6.0, "refractive_index_at_589_nm": 2.61, "refractive_index_at_589_nm_by_polarisation": {"nearly perpendicular to the ab plane": 2.37, "along b": 2.58, "at 3° from a": 2.9}, "birefringence_at_long_wavelengths": 0.339, "birefringence_at_589_nm": 0.523, "abbe_number": null, "onset_of_direct_absorption_at_1_per_μm_eV": 1.62, "onset_above_band_gap_eV": 0.02, "onset_of_direct_absorption_at_10_per_μm_eV": 2.48, "direct_absorption_at_589_nm_per_μm": 4.2, "efficiency_of_an_ideal_solar_cell_0.5_μm_thick_by_direct_absorption_percent": 29.1}, "ground_state": {"method": "r²SCAN+rVV10", "program": "dft", "energy_above_hull_meV_per_atom": 3, "magnetic_order": "antiferromagnetic", "kind_of_order_is_decided_in_this_method": false}, "notes_on_the_results": {"notes": ["Every transition is moved up by 0.85 eV, which makes the least direct gap 1.62 eV, as in HSE06. That is also its band gap, to within 0.02 eV.", "The transition across r²SCAN+rVV10's least direct gap is weak: its Kane energy 2|p|²/m is 0.51 eV, as a mean over polarisations. The first transition at that point whose mean Kane energy is 1 eV or more lies 1.73 eV higher.", "Some polarisation reaches 1 per μm at 1.62 eV, and at 2.37 eV all of them do, a spread of 0.75 eV. The first polarisation lies along b and the last nearly perpendicular to the ab plane, 90° apart.", "Up to 9 eV, the mean ε₂, smoothed by 0.1 eV, has peaks of 1.1 at 1.8 eV, 3.2 at 2.7 eV, 6.2 at 5.2 eV and 8.6 at 7.4 eV.", "Light of 589 nm lies above the direct gap, so the index there is the real part of a complex one, which we haven't tested and which can change fast with the wavelength. The mean index rises by 0.2465 from 656 to 486 nm, for an Abbe number of 6.5, which doesn't count, since the crystal absorbs at or near those wavelengths.", "Sunlight (AM1.5G) offers 25.5 mA/cm² above the band gap of 1.60 eV, of which a film 500 nm thick on a mirror, with no reflection at its front, absorbs 24.3. With only the radiative loss of a perfect absorber with that gap, a film's efficiency would be 29.1%. That is as uncertain as the absorption near the edge.", "The shift exceeds the gap that it corrects, so the strength of the absorption near the edge is uncertain. Where that absorption is strong, the index is uncertain too, even at long wavelengths. In a magnet one shift for all transitions is crude, and those within an ion's own shell, which colour many such crystals, are missing. With Np, spin–orbit coupling could lower the edge by anything from almost nothing to about 1.2 eV, and no value from this spectrum is corrected for that. If p, d or f levels of Np form a band edge, spin–orbit coupling mixes them, which can brighten a weak or forbidden transition, though not one that parity forbids, and can shrink the spread between polarisations. r²SCAN+rVV10 misplaces the f levels of Np, so the transitions from or to them are unreliable."]}, "run_times": {"this_property": ["HSE06 single point with band energies, 2 runs (16 atoms, 20 k-points, bands at 4 k-points, spin-polarised): 13 to 15 min each on 16 vCPUs (Intel Xeon).", "PBEsol+U single point, 2 runs (16 atoms, 6 k-points, spin-polarised): 17 to 24 s each on 4 vCPUs (Intel Xeon).", "PBEsol+U search for the lowest filling of the orbitals (16 atoms, 6 k-points, spin-polarised, light settings): 35 s on 4 vCPUs (Intel Xeon).", "r²SCAN+rVV10 single point with independent-particle optics, 2 runs (16 atoms, 112 k-points, spin-polarised): 6.1 min (1 k-point for the optics, 59 empty bands) and 68 min (109 empty bands, k·p interpolation between the k-points) on 16 vCPUs (Intel Xeon).", "Together these used 27 vCPU-hours."]}}